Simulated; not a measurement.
{"formula": "Zr6WRh5", "space_group": "Immm", "property": "Bader charges", "method": {"name": "r²SCAN, with Bader's analysis of the density", "program": "our DFT code", "known_error": "In our tests on over 100 crystals, our DFT code's and VASP's mean charges of an element differed by 0.01 e in the median, and by about 0.3 e at most, in perchlorates, where our DFT code's match a calculation with all the electrons."}, "notes": ["Sites are numbered by element in the order of the structure's list, and are given only where an element's atoms differ by 0.05 e or more.", "A Bader charge is not an oxidation state: in a salt it's usually smaller, and in an alloy it also counts how the atoms share the space.", "Our own script averages the atoms' charges, and gives any maximum of the density on a bond between two like atoms of a non-metal or metalloid to those atoms.", "Electrons between the atoms, as in an electride, count as an atom's unless the density has a maximum there.", "The values leave out spin–orbit coupling."], "structure": {"cell": {"a": 4.643, "b": 6.618, "c": 13.889}, "sites": [["Zr", "4g", 0, 0.2499, 0], ["Zr", "8l", 0, 0.2501, 0.3339], ["W", "2b", 0, 0.5, 0.5], ["Rh", "2c", 0.5, 0.5, 0], ["Rh", "4i", 0, 0, 0.166], ["Rh", "4j", 0.5, 0, 0.3294]], "relaxed_in": "r²SCAN", "starting_structure": "a calculated one from the Alexandria database"}, "values": {"mean_charges_e": {"Zr": 1.51, "W": -1.32, "Rh": -1.55}, "charges_of_unlike_sites_e": {"Zr1": 1.48, "Zr2": 1.53}, "mean_basin_volumes_Å3": {"Zr": 13.6, "W": 22.9, "Rh": 21.8}}, "ground_state": {"method": "r²SCAN", "program": "our DFT code", "energy_above_hull_meV_per_atom": 69, "magnetic_order": "none"}, "run_times": {"this_property": ["Our DFT code, r²SCAN single point with Bader charges (12 atoms, 432 k-points): 16 s on 16 vCPUs (AMD EPYC)."]}}